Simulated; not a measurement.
{"formula": "SrMg5Pt2", "space_group": "Immm", "property": "electric field gradients and quadrupole couplings", "method": {"name": "r²SCAN", "program": "dft", "known_error": "These runs use's own PAW data, which differ from the ground state's."}, "notes": ["The gradients are for atoms at rest. Vzz is the tensor's principal value of largest size. A coupling is the size of eQVzz/h, for the isotope's tabulated quadrupole moment Q (Stone, IAEA, INDC(NDS)-0833, 2021). A site's number counts its element's sites in the structure's order.", "Spin–orbit coupling is left out, which can move the gradients at and beside Pt. In our tests it moved some heavy elements' by next to nothing, and Bi's in Bi₂Se₃ by over half.", "We haven't compared a gradient at Pt with measurement, so the known error doesn't cover it."], "caution": "Some of these results are doubtful; see the notes after them.", "structure": {"cell": {"a": 4.322, "b": 8.112, "c": 10.32}, "sites": [["Sr", "2a", 0, 0, 0], ["Mg", "2d", 0.5, 0, 0.5], ["Mg", "8l", 0, 0.1828, 0.3306], ["Pt", "4j", 0.5, 0, 0.249]], "relaxed_in": "r²SCAN", "starting_structure": "a calculated one from the Alexandria database"}, "values": {"sites": {"Sr": {"Vzz_1e21_V_per_m2": 7.69, "asymmetry": 0.11, "isotope": "87Sr", "quadrupole_coupling_size_MHz": 56.7, "highest_NQR_line_MHz": 9.44}, "Mg1": {"Vzz_1e21_V_per_m2": -3.32, "asymmetry": 0.11, "isotope": "25Mg", "quadrupole_coupling_size_MHz": 16.0, "highest_NQR_line_MHz": 4.78}, "Mg2": {"Vzz_1e21_V_per_m2": 1.7, "asymmetry": 0.55, "isotope": "25Mg", "quadrupole_coupling_size_MHz": 8.16, "highest_NQR_line_MHz": 2.33}, "Pt": {"Vzz_1e21_V_per_m2": -6.01, "asymmetry": 0.35, "Vzz_axis": "along b"}}}, "ground_state": {"method": "r²SCAN", "program": "dft", "energy_above_hull_meV_per_atom": 14, "magnetic_order": "none"}, "notes_on_the_results": {"notes": ["By Löwdin's projections in the DFT code, Pt's d orbitals hold 9.49 electrons, and dxy + dx²−y² − (dxz + dyz)/2 − dz² is 0.00, with z along the axis of Vzz. These counts move charge from anions to cations, so they compare only between sites with like neighbours, and to about 0.03 electron. A positive imbalance makes Vzz more positive, but uneven p orbitals, which aren't counted, often outweigh it.", "The gradient at Pt is what is left of large parts that cancel.", "At Sr, Mg1 and Mg2, a coarser mesh of k-points may change the gradient by up to a quarter, or by 0.04 × 10²¹ V/m² where it is small."]}, "run_times": {"this_property": ["r²SCAN single point with electric field gradients (8 atoms, 2,304 k-points): 66 s on 4 vCPUs (Intel Xeon).", "r²SCAN single point with electric field gradients on a coarser k-mesh as a check (8 atoms, 1,152 k-points): 1.7 min on 4 vCPUs (Intel Xeon).", "r²SCAN single point (8 atoms, 540 k-points): 21 s on 4 vCPUs (AMD EPYC).", "Together these used 13 vCPU-minutes."]}}